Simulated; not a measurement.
{"formula": "BaSrMgP2", "space_group": "Cmc2_1", "property": "Seebeck coefficient against doping and temperature", "of": {"carriers": "electrons"}, "method": {"name": "Boltzmann equation at a constant relaxation time, on r²SCAN's bands with spin–orbit coupling and without rVV10", "program": "The DFT code and BoltzTraP2 26.3.1", "known_error": "In our only tests with gaps over 1 eV in r²SCAN, on three oxides and TiCoSb, whose gaps reach 2.2 eV, it fell short of all 14 measured coefficients, typically by a third. Our checks add no k-points between the lines that a note describes, so a value can occasionally be off by several times what they show, above all where many bands cross near an edge, as in a supercell."}, "notes": ["Each mass is that of one parabolic band with as many electrons and the same conductivity or Seebeck coefficient.", "The values without an axis are for grains of all orientations side by side.", "While one sign of carrier conducts, the coefficient depends on how the relaxation time changes with energy, and not on its length. The second set of values has scattering in proportion to the density of states, which in doped crystals missed measurements by more, nearly always falling short, and sometimes had the wrong sign.", "Doping only moves the Fermi level in the static crystal's bands, which is crude at 10²¹ per cm³. Phonon drag and polarons are left out, and whether the crystal can be so doped or so heated isn't calculated.", "The remaining notes are on the crystal's structure and ground state.", "The gap in r²SCAN+rVV10 is typically 20 to 30% too narrow, by our tests."], "caution": "Some of these results are doubtful; see the notes after them.", "values": {"net_doping_per_cm3": [1e+18, 1e+19, 1e+20, 1e+21], "seebeck_coefficient_microvolt_per_K": {"300 K": [-403, -212, -70, -33], "600 K": [-496, -301, -129, -63], "900 K": [-558, -362, -182, -90]}, "seebeck_coefficient_with_scattering_by_density_of_states_microvolt_per_K": {"300 K": [-354, -168, -39, 22], "600 K": [-441, -246, -79, 28], "900 K": [-492, -295, -113, 14]}, "seebeck_coefficient_by_axis_microvolt_per_K": {"a": {"300 K": [-403, -213, -71, -30], "600 K": [-497, -302, -131, -59], "900 K": [-559, -363, -183, -84]}, "b": {"300 K": [-402, -211, -68, 16], "600 K": [-491, -296, -120, 5], "900 K": [-540, -344, -157, -24]}, "c": {"300 K": [-402, -211, -68, -56], "600 K": [-495, -300, -130, -93], "900 K": [-566, -371, -197, -128]}}, "conductivity_over_relaxation_time_1e18_per_ohm_m_s": {"300 K": [0.07, 0.69, 6.3, 37], "600 K": [0.065, 0.64, 6.0, 36], "900 K": [0.059, 0.59, 5.5, 35]}, "conductivity_over_relaxation_time_by_axis_1e18_per_ohm_m_s": {"a": {"300 K": [0.14, 1.4, 13, 77], "600 K": [0.13, 1.3, 12, 75], "900 K": [0.12, 1.2, 11, 72]}, "b": {"300 K": [0.031, 0.31, 2.7, 7.7], "600 K": [0.028, 0.28, 2.5, 7.8], "900 K": [0.025, 0.24, 2.2, 7.6]}, "c": {"300 K": [0.038, 0.37, 3.4, 26], "600 K": [0.035, 0.35, 3.2, 26], "900 K": [0.032, 0.32, 3.0, 26]}}, "undoped_seebeck_coefficient_microvolt_per_K": {"600 K": -452, "900 K": -338}, "undoped_seebeck_coefficient_with_scattering_by_density_of_states_microvolt_per_K": {"600 K": -956, "900 K": -683}, "undoped_seebeck_coefficient_by_axis_microvolt_per_K": {"a": {"600 K": -694, "900 K": -498}, "b": {"600 K": -363, "900 K": -242}, "c": {"600 K": 73, "900 K": 3}}, "undoped_conductivity_over_relaxation_time_1e18_per_ohm_m_s": {"600 K": 1.3e-05, "900 K": 0.0019}, "undoped_conductivity_over_relaxation_time_by_axis_1e18_per_ohm_m_s": {"a": {"600 K": 2.4e-05, "900 K": 0.0034}, "b": {"600 K": 6.2e-06, "900 K": 0.00082}, "c": {"600 K": 1e-05, "900 K": 0.0014}}, "undoped_carriers_of_each_sign_per_cm3": {"600 K": 140000000000000.0, "900 K": 2.2e+16}, "fermi_level_above_the_conduction_band_bottom_eV": {"300 K": [-0.06, 0.01, 0.15, 0.47], "600 K": [-0.17, -0.04, 0.13, 0.46], "900 K": [-0.31, -0.12, 0.09, 0.43]}, "conductivity_mass_in_electron_masses": {"300 K": [0.4, 0.41, 0.45, 0.76], "600 K": [0.43, 0.44, 0.47, 0.78], "900 K": [0.48, 0.48, 0.52, 0.8]}, "seebeck_mass_in_electron_masses": {"300 K": [0.49, 0.5, 0.52, 1.1], "600 K": [0.51, 0.51, 0.53, 1.1], "900 K": [0.55, 0.56, 0.59, 1.1]}, "highest_power_factor_over_relaxation_time_1e10_W_per_m_K2_s": {"300 K": 4.1, "600 K": 14, "900 K": 29}, "doping_at_that_power_factor_per_cm3": {"300 K": 1e+21, "600 K": 1e+21, "900 K": 1e+21}, "seebeck_coefficient_at_that_power_factor_microvolt_per_K": {"300 K": -33, "600 K": -63, "900 K": -90}, "with_a_coefficient_of_at_least_100_microvolt_per_K": {"highest_power_factor_over_relaxation_time_1e10_W_per_m_K2_s": {"300 K": 3.6, "600 K": 10, "900 K": 25}, "doping_at_that_power_factor_per_cm3": {"300 K": 3e+19, "600 K": 9e+19, "900 K": 6e+20}, "seebeck_coefficient_at_that_power_factor_microvolt_per_K": {"300 K": -135, "600 K": -134, "900 K": -100}}, "gap_of_these_bands_eV": 1.32}, "structure": {"cell": {"a": 4.42, "b": 17.107, "c": 7.478}, "sites": [["Ba", "4a", 0, 0.203, 0], ["Sr", "4a", 0, 0.0341, 0.3181], ["Mg", "4a", 0, 0.4084, 0.1675], ["P", "4a", 0, 0.1631, 0.5862], ["P", "4a", 0, 0.445, 0.5211]], "relaxed_in": "r²SCAN+rVV10", "starting_structure": "a calculated one from the Open Quantum Materials Database"}, "ground_state": {"method": "r²SCAN+rVV10", "program": "dft", "energy_above_hull_meV_per_atom": 0, "magnetic_order": "none"}, "notes_on_the_results": {"notes": ["The bands have a gap of 1.32 eV, against a gap of 1.34 eV without spin–orbit coupling.", "Within 0.3 eV of their bottom, the conduction bands have minima at the zone-boundary point k = (0, 1, 0) (one valley). Here k is in the reciprocal axes of the conventional cell. Valleys with a barrier of under 15 meV between them count as one. Where two bands cross, the interpolation can make the crossing look like a valley.", "The sums count the calculated bands' states within 1.2 eV of the band edges, with BoltzTraP2's limit on the Fermi function's argument (fd._FD_XMAX) set to 60. For the second set, our script finds the mean squared velocity at each energy in bins of 0.005 meV, on up to eight randomly shifted k-meshes.", "BoltzTraP2 interpolated the bands from 328 k-points that symmetry leaves distinct, and misses further points near the edges by about 2 meV. The crystal's lattice planes lie up to 8.6 Å apart, so each k-point near a band edge was put on a line of 16 across the zone, at right angles to those planes. As a check, the sums were repeated with lines of half as many, and with a Fourier series that is smoother from one line to the next, each time with other random shifts. That changes the given tables of Seebeck coefficients and conductivities by 2% or less, with a coefficient's size taken as at least 86 μV/K and at most 500.", "The undoped values hang on the gap, and the coefficient above all on the assumption that electrons and holes have the same relaxation time. At 600 and 900 K they hold only for a perfect crystal, since a real one's defects can outnumber so few carriers. At 300 K so few carriers cross the gap that they aren't given.", "The highest power factor is sought among the dopings of 10¹⁷ to 10²¹ per cm³ that give the coefficient the carriers' own sign, and leave the Fermi level within 0.5 eV of the gap. At 300, 600 and 900 K it is still rising at one of those limits. At 300, 600 and 900 K its coefficient is under 100 μV/K in size, so the carriers' own conduction of heat would leave a poor thermoelectric."]}, "run_times": {"this_property": ["r²SCAN single point, 2 runs (10 atoms): 9 s (45 k-points) and 19 s (160 k-points) on 4 vCPUs (AMD EPYC).", "r²SCAN single point with band energies, 3 runs (10 atoms, 45 k-points): from 10 s (bands at 8 k-points) to 23 s (bands at 62 k-points) on 4 vCPUs (AMD EPYC), summing to 44 s.", "r²SCAN+SOC single point with band energies, 3 runs (10 atoms, 45 k-points): from 18 s (bands at 37 k-points) to 29 s (bands at 67 k-points) on 16 vCPUs (AMD EPYC), summing to 74 s.", "r²SCAN+SOC single point with band energies (10 atoms, 45 k-points, bands at 172 k-points): 2.7 min on 16 vCPUs (Intel Xeon).", "BoltzTraP2, band interpolation and Boltzmann transport, 3 runs (10 atoms, 22 bands): from 26 s to 31 s (both of those: 328 irreducible k-points) on 4 vCPUs (AMD EPYC), summing to 86 s.", "BoltzTraP2, band interpolation and search for valleys (10 atoms, 22 bands, 162 irreducible k-points): 3 s on 4 vCPUs (AMD EPYC).", "Together these used 73 vCPU-minutes."]}}